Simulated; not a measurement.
{"material": "amorphous SiO₂/largely crystalline HfO₂ with an oxide layer of 50% Al and 50% Sc", "family": "dipole layers between amorphous silica and largely crystalline hafnia", "design": {"dopant": "Sc", "codopant": "Al", "share": 50}, "added_cations_1e14_per_cm2": {"Al": 3.63, "Sc": 3.63}, "method": "Learned potentials made this structure. NEP89 quenched the two films, and PET-MAD relaxed them, and then, with every mass set to 25 u, melted the middle of the stack at 5000 K, held it at 3200 K for 4.5 ps, cooled it to 1400 K in 9 ps and then to 100 K, and relaxed it. r²SCAN at 500 eV (PAW, Γ point, dipole correction) then relaxed it for up to 12 steps, towards 0.12 eV/Å. Atoms tagged 0 stayed where the potentials put them, and those tagged 2 moved as one body. The undoped stacks' and crystalline oxides' values were calculated beforehand in the DFT code, with the same PAW files. A threshold shift is the vacuum step of a blank, which is the same stack with a layer of HfO₂, less this stack's.", "check_against_measurements": "This method missed its check: for six elements, differences between mean shifts were 0.32 V off, where 0.25 was allowed and predicting no change gives 0.44. That supports a large change's direction, and not its size. The other quantities are unchecked. Measured with Al alone, in other stacks: +40 mV for each 10¹⁴/cm² (Suarez-Segovia et al., IEEE Electron Device Letters), and +0.12 V for 0.56 nm of its oxide (Zheng et al., IEEE Transactions on Electron Devices, 2022). Measured with Sc alone, in other stacks: −0.05 V for a whole film of its oxide, with fixed charge taken out (Adachi et al., ECS Transactions 11(4), 157, 2007).", "limits": "There is no silicon channel, gate metal or fixed charge, and the layer was put at the interface by hand. The potentials have no explicit long-range electrostatics. PET-MAD's energies favour large dipoles more than r²SCAN's do, so it probably exaggerates differences between layers. The slab's free faces can set its gap. The melt's height is fixed by an assumed volume for each oxide, which the added thickness mostly repeats.", "note": "This is one small glass. Its step scatters from glass to glass by 0.6 to 1.2 V, depending on the layer, so only the mean of many is a prediction. A state's shares are as the DFT code divides it among the atoms, and another division would give other shares.", "zero_of_the_shifts": "The blank only adds HfO₂ to HfO₂, which should shift nothing, yet its vacuum step lies 0.26 ± 0.05 V from that of the stack with no layer, for an unknown cause. So the zero of these shifts is unsure by about that much, and those from the blank were mostly more negative than the measured ones. This layer's mean shift is negative from the blank and positive from the stack with no layer, so the calculation doesn't show which way it moves a threshold.", "threshold_shift_of_all_cells_V": {"mean": -0.108, "standard_error": 0.071, "cells": 127, "mean_from_the_stack_with_no_layer": 0.156}, "r2SCAN": {"vacuum_step_hafnia_less_silica_eV": -2.477, "slab_gap_eV": 3.498, "highest_filled_state_shares": {"O": 0.93, "Si": 0.03, "Hf": 0.01, "Al": 0.0, "Sc": 0.02}, "lowest_empty_state_shares": {"O": 0.41, "Si": 0.0, "Hf": 0.59, "Al": 0.0, "Sc": 0.0}, "threshold_shift_V": 1.509, "largest_force_left_eV_per_angstrom": 0.107, "dopants": {"Al": {"effective_coordination_number": 4.21, "oxygen_bond_angstrom": 1.782, "share_of_its_oxygens_on_Si": 0.2, "share_of_its_oxygens_on_Hf": 0.73}, "Sc": {"effective_coordination_number": 4.98, "oxygen_bond_angstrom": 2.103, "share_of_its_oxygens_on_Si": 0.37, "share_of_its_oxygens_on_Hf": 0.58}}, "Si_O_Si_bridges": 43, "oxygens_on_one_Si": 10, "O_O_bonds": 0}, "structure_from_the_learned_potentials": {"cell_angstrom": [10.5, 10.5, 29.0], "elements": "O O O Si O O Si O O Si Si Si O O Si Si O Si O Si O Si Si Si O O Si O Si O O O Si Si O O Si O O Si O O Si O O O O O O O O O O Si O Si Si O O Si O O O O O O O O Si O O O O Hf Hf O O O O O O O O Hf Hf O O Hf O O O Hf O O O O Hf Hf O O O O Hf O Hf O O O Hf O Hf Hf O O O O O Hf Hf Hf O O O Hf Hf O O Hf O Hf O O O Hf O Hf O O O O Hf O Hf O O Al Sc O O Sc O Al Al O O O Al Sc O O O Sc O O", "tags": "01101111001111000100001000001101110101111011110100001100111001111000101021211221222121121211111111222211122221221211122112212211122222112112221111111111111111111111", "positions_angstrom": [[9.99, 1.163, 5.54], [6.463, 1.291, 10.905], [4.669, 0.629, 12.813], [6.334, 0.602, 7.33], [10.046, 8.392, 9.596], [7.392, 5.126, 12.682], [8.478, 4.06, 12.011], [10.176, 9.133, 12.363], [8.33, 4.993, 8.032], [7.31, 4.896, 9.296], [10.449, 1.813, 9.464], [4.213, 8.572, 9.945], [8.079, 9.65, 10.871], [0.312, 2.98, 10.512], [10.016, 8.405, 7.92], [2.273, 7.023, 7.15], [2.165, 5.665, 6.252], [7.188, 6.532, 11.774], [5.89, 4.426, 8.616], [10.462, 2.546, 6.329], [2.137, 4.033, 8.321], [7.879, 7.685, 6.106], [3.472, 4.29, 12.121], [8.198, 4.75, 6.415], [9.816, 9.944, 7.419], [5.176, 10.099, 6.778], [4.969, 8.501, 7.0], [7.59, 0.715, 6.311], [7.5, 1.321, 15.438], [6.872, 6.165, 10.208], [8.616, 7.689, 7.544], [4.429, 3.152, 12.635], [0.69, 4.292, 11.357], [9.325, 8.627, 11.091], [2.608, 6.528, 8.675], [7.978, 3.895, 10.45], [9.007, 10.452, 6.094], [1.865, 3.95, 12.441], [3.557, 4.532, 10.494], [7.636, 0.474, 10.104], [2.135, 10.489, 12.059], [3.49, 7.952, 6.555], [4.347, 7.136, 12.425], [8.587, 7.29, 11.683], [8.954, 1.353, 9.836], [8.498, 0.215, 14.85], [8.546, 9.016, 5.343], [9.885, 4.867, 12.056], [6.987, 0.029, 8.694], [0.841, 7.789, 7.199], [8.214, 6.169, 5.572], [1.482, 3.083, 5.968], [5.151, 9.562, 10.82], [5.007, 0.633, 11.229], [6.249, 7.796, 6.262], [5.566, 3.624, 7.217], [2.463, 5.144, 9.467], [0.667, 7.7, 15.152], [1.081, 0.697, 9.688], [2.477, 4.132, 6.736], [10.492, 2.224, 7.912], [8.72, 2.934, 13.132], [3.714, 1.179, 10.375], [2.797, 9.323, 9.69], [3.852, 5.673, 12.875], [5.664, 2.043, 7.53], [4.088, 3.887, 6.589], [4.992, 8.235, 8.588], [2.38, 0.196, 10.482], [6.736, 4.058, 6.168], [1.156, 5.446, 10.355], [9.41, 3.754, 5.985], [3.537, 0.408, 21.644], [0.245, 0.662, 19.594], [2.124, 5.664, 22.128], [6.119, 8.919, 15.545], [3.611, 8.238, 13.305], [8.745, 2.166, 23.608], [8.747, 9.162, 23.609], [3.303, 3.883, 17.684], [1.009, 0.415, 21.843], [6.26, 3.916, 21.844], [0.687, 9.166, 23.655], [6.995, 5.463, 17.916], [10.041, 0.414, 23.235], [3.23, 7.434, 18.291], [1.384, 2.672, 15.825], [2.125, 9.164, 22.129], [7.782, 5.608, 19.939], [8.746, 5.666, 23.61], [10.228, 9.037, 19.635], [2.288, 7.293, 16.276], [9.734, 2.361, 19.614], [1.26, 0.074, 14.882], [6.345, 3.839, 17.108], [4.684, 2.324, 19.365], [8.799, 7.698, 19.542], [9.501, 4.384, 19.632], [8.788, 7.409, 21.651], [3.495, 9.162, 23.602], [8.789, 0.41, 21.652], [0.687, 2.165, 23.656], [4.852, 9.951, 16.506], [8.689, 7.932, 15.118], [9.739, 6.533, 16.082], [6.261, 0.417, 21.843], [3.536, 3.912, 21.645], [1.008, 3.914, 21.84], [4.789, 7.414, 23.23], [2.338, 5.605, 20.046], [7.377, 9.166, 22.136], [2.123, 2.166, 22.128], [8.428, 7.376, 17.583], [5.935, 2.165, 23.657], [7.1, 8.665, 19.966], [10.339, 6.189, 19.846], [0.638, 0.518, 17.739], [4.788, 0.414, 23.229], [10.041, 3.914, 23.234], [3.572, 0.627, 19.438], [2.262, 9.352, 20.013], [1.01, 7.414, 21.842], [6.262, 7.416, 21.845], [3.81, 4.254, 19.524], [4.789, 3.914, 23.229], [5.935, 5.664, 23.657], [0.735, 7.057, 17.588], [1.497, 7.44, 19.41], [8.963, 4.769, 17.802], [7.375, 2.166, 22.135], [3.494, 2.163, 23.599], [3.496, 5.666, 23.6], [0.688, 5.663, 23.655], [10.041, 7.414, 23.234], [2.361, 5.501, 15.601], [5.081, 7.746, 19.261], [3.538, 7.41, 21.644], [1.975, 1.816, 20.002], [6.384, 0.961, 16.64], [8.786, 3.913, 21.652], [7.376, 5.665, 22.137], [5.935, 9.167, 23.656], [3.002, 10.036, 13.788], [3.254, 8.957, 15.812], [7.259, 5.935, 15.862], [1.686, 0.973, 16.408], [4.919, 2.52, 17.093], [5.976, 7.259, 12.531], [5.976, 7.317, 17.626], [7.485, 4.151, 14.946], [8.521, 2.571, 15.856], [7.202, 7.734, 16.11], [2.7, 3.879, 16.001], [5.24, 5.585, 19.358], [9.582, 4.82, 15.018], [3.982, 7.265, 10.852], [4.784, 2.085, 13.992], [9.965, 9.356, 14.315], [4.11, 0.717, 15.065], [4.819, 9.679, 18.65], [3.259, 0.951, 17.434], [10.124, 2.976, 14.721], [4.16, 3.196, 15.331], [6.505, 2.248, 14.46]]}, "structure_after_r2SCAN": {"cell_angstrom": [10.5, 10.5, 29.0], "elements": "O O O Si O O Si O O Si Si Si O O Si Si O Si O Si O Si Si Si O O Si O Si O O O Si Si O O Si O O Si O O Si O O O O O O O O O O Si O Si Si O O Si O O O O O O O O Si O O O O Hf Hf O O O O O O O O Hf Hf O O Hf O O O Hf O O O O Hf Hf O O O O Hf O Hf O O O Hf O Hf Hf O O O O O Hf Hf Hf O O O Hf Hf O O Hf O Hf O O O Hf O Hf O O O O Hf O Hf O O Al Sc O O Sc O Al Al O O O Al Sc O O O Sc O O", "tags": "01101111001111000100001000001101110101111011110100001100111001111000101021211221222121121211111111222211122221221211122112212211122222112112221111111111111111111111", "positions_angstrom": [[9.99, 1.163, 5.54], [6.418, 1.296, 10.874], [4.566, 0.641, 12.728], [6.334, 0.602, 7.33], [10.054, 8.398, 9.578], [7.416, 5.183, 12.623], [8.45, 4.05, 11.99], [10.151, 9.242, 12.275], [8.33, 4.993, 8.032], [7.31, 4.896, 9.296], [10.436, 1.771, 9.448], [4.187, 8.566, 9.917], [8.031, 9.633, 10.85], [0.392, 2.886, 10.52], [10.016, 8.405, 7.92], [2.273, 7.023, 7.15], [2.165, 5.665, 6.252], [7.218, 6.584, 11.722], [5.89, 4.426, 8.616], [10.462, 2.546, 6.329], [2.137, 4.033, 8.321], [7.879, 7.685, 6.106], [3.591, 4.288, 12.025], [8.198, 4.75, 6.415], [9.816, 9.944, 7.419], [5.176, 10.099, 6.778], [4.969, 8.501, 7.0], [7.59, 0.715, 6.311], [7.37, 1.366, 15.471], [6.88, 6.19, 10.176], [8.616, 7.689, 7.544], [4.608, 3.149, 12.427], [0.764, 4.19, 11.37], [9.316, 8.653, 11.038], [2.608, 6.528, 8.675], [8.013, 3.914, 10.426], [9.007, 10.452, 6.094], [2.008, 3.898, 12.388], [3.608, 4.582, 10.421], [7.61, 0.478, 10.102], [2.131, 10.37, 11.96], [3.49, 7.952, 6.555], [4.385, 7.137, 12.394], [8.649, 7.283, 11.639], [8.932, 1.365, 9.857], [8.456, 0.349, 14.863], [8.546, 9.016, 5.343], [9.957, 4.646, 12.166], [6.987, 0.029, 8.694], [0.841, 7.789, 7.199], [8.214, 6.169, 5.572], [1.482, 3.083, 5.968], [5.098, 9.584, 10.783], [4.944, 0.66, 11.145], [6.249, 7.796, 6.262], [5.566, 3.624, 7.217], [2.448, 5.147, 9.454], [0.485, 7.794, 14.941], [1.012, 0.599, 9.636], [2.477, 4.132, 6.736], [10.492, 2.224, 7.912], [8.444, 2.901, 13.106], [3.641, 1.174, 10.29], [2.782, 9.291, 9.582], [3.99, 5.638, 12.836], [5.664, 2.043, 7.53], [4.088, 3.887, 6.589], [4.992, 8.235, 8.588], [2.343, 0.138, 10.391], [6.736, 4.058, 6.168], [1.143, 5.386, 10.375], [9.41, 3.754, 5.985], [3.154, 0.497, 21.322], [-0.12, 0.762, 19.27], [1.742, 5.754, 21.806], [6.0, 9.068, 15.212], [3.606, 8.194, 13.292], [8.363, 2.255, 23.286], [8.365, 9.251, 23.287], [3.028, 3.914, 17.362], [0.627, 0.504, 21.521], [5.878, 4.005, 21.522], [0.305, 9.255, 23.333], [6.603, 5.593, 17.604], [9.658, 0.503, 22.913], [2.923, 7.515, 18.081], [1.149, 2.726, 15.581], [1.743, 9.254, 21.807], [7.404, 5.709, 19.63], [8.364, 5.755, 23.288], [9.839, 9.158, 19.318], [2.082, 7.358, 16.051], [9.372, 2.465, 19.298], [1.195, 0.095, 14.699], [6.002, 3.92, 16.887], [4.37, 2.406, 19.114], [8.461, 7.793, 19.215], [9.119, 4.487, 19.306], [8.406, 7.498, 21.329], [3.113, 9.251, 23.28], [8.406, 0.499, 21.33], [0.304, 2.255, 23.334], [4.788, 9.914, 16.396], [8.504, 7.94, 14.782], [9.526, 6.595, 15.827], [5.879, 0.506, 21.521], [3.153, 4.001, 21.323], [0.625, 4.004, 21.518], [4.406, 7.504, 22.908], [1.991, 5.662, 19.737], [6.994, 9.255, 21.814], [1.741, 2.255, 21.806], [8.116, 7.481, 17.241], [5.552, 2.254, 23.335], [6.773, 8.754, 19.676], [9.98, 6.275, 19.545], [0.325, 0.621, 17.435], [4.406, 0.503, 22.907], [9.658, 4.003, 22.912], [3.243, 0.73, 19.162], [1.867, 9.454, 19.713], [0.628, 7.503, 21.52], [5.879, 7.505, 21.523], [3.48, 4.308, 19.196], [4.406, 4.003, 22.907], [5.553, 5.753, 23.335], [0.464, 7.11, 17.321], [1.17, 7.514, 19.136], [8.592, 4.929, 17.496], [6.993, 2.255, 21.813], [3.111, 2.252, 23.277], [3.113, 5.755, 23.278], [0.306, 5.753, 23.333], [9.658, 7.503, 22.912], [2.133, 5.581, 15.354], [4.763, 7.814, 19.049], [3.155, 7.499, 21.322], [1.614, 1.913, 19.698], [6.28, 0.943, 16.664], [8.403, 4.002, 21.33], [6.994, 5.754, 21.815], [5.553, 9.256, 23.334], [2.98, 10.02, 13.703], [3.153, 8.982, 15.691], [6.854, 6.013, 15.555], [1.465, 1.043, 16.183], [4.66, 2.508, 16.754], [6.011, 7.328, 12.474], [5.623, 7.515, 17.349], [7.256, 4.187, 14.786], [8.31, 2.676, 15.855], [6.994, 7.795, 15.718], [2.451, 3.942, 15.676], [4.89, 5.67, 19.049], [9.329, 4.851, 14.876], [3.966, 7.272, 10.84], [4.697, 2.087, 13.827], [9.857, 9.436, 14.187], [4.101, 0.749, 15.01], [4.508, 9.757, 18.532], [2.979, 1.02, 17.199], [9.847, 2.965, 14.633], [3.885, 3.23, 15.008], [6.322, 2.253, 14.514]]}, "run_times": ["melt and quench of 2 cells with the learned potential PET-MAD, 64 runs (164 atoms): 2,060 to 5,225 s each on 4 vCPUs (AMD EPYC, Intel Xeon).", "r²SCAN relaxation, 128 runs (164 atoms): 98 to 963 s each on 16 vCPUs (AMD EPYC, Intel Xeon).", "HSE06 single point, 4 runs (164 atoms): 377 to 1,376 s each on 16 vCPUs (AMD EPYC, Intel Xeon)."]}